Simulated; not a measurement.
{"formula": "ZrTi2Ga2", "space_group": "P4/mbm", "property": "magnetic ground state among collinear orders", "method": {"name": "r²SCAN", "program": "dft", "known_error": "On metals with no moment on V to Ni or in an f shell in our tests, it told rightly whether a magnet has a net moment or is an antiferromagnet in 4 of 7, gave moments to 7 of 18 that have no magnetic order, and made weak magnets' moments several times too large. Its competing phases and elements may have used any of our builds. Put on one zero, their energies agreed within 0.13 meV per atom in nine of ten, but about one magnetic run in fifty ended in another state."}, "notes": ["The moments are spins alone, and a site's is that within a sphere whose radius is about 0.4 of its atom's shortest bond.", "r²SCAN can give a metal moments that are too large, or that the real one lacks, and can choose the wrong order."], "caution": "Some of these results are doubtful; see the notes after them.", "values": {"magnetic_order": "antiferromagnetic", "kind_of_order_is_decided_in_this_method": true, "net_moment_μB_per_formula_unit": 0.0, "site_moments_μB": {"Ti": [0.75, -0.75]}, "list_of_orders": [{"order": "the ground state's order (spins opposed in all of the Ti–Ti pairs at 3.23 Å and none at 3.66 Å)", "energy_meV_per_magnetic_atom": -22}, {"order": "spins opposed in all of the Ti–Ti pairs at 3.23 Å and all at 3.66 Å (0.5 μB on Ti)", "energy_meV_per_magnetic_atom": -3.1}, {"order": "no moments", "energy_meV_per_magnetic_atom": 0}]}, "structure": {"cell": {"a": 7.316, "c": 3.263}, "sites": [["Zr", "2a", 0, 0, 0], ["Ti", "4h", 0.1765, 0.6765, 0.5], ["Ga", "4g", 0.3778, 0.8778, 0]], "relaxed_in": "r²SCAN", "starting_structure": "a calculated one from the Alexandria database"}, "ground_state": {"method": "r²SCAN", "program": "dft", "energy_above_hull_meV_per_atom": 81}, "notes_on_the_results": {"notes": ["By their coarse meshes of k-points, the list's energies can be several meV off.", "Spins are opposed in all of the Ti–Ti pairs at 3.26 Å and in none at 3.65 Å.", "This is the lowest state found from nine collinear starts. The list's distances and energies, per Ti, are from rougher runs with fewer k-points, on the structure relaxed from parallel spins. With the two compared states relaxed and with the full k-points, this state lies 24 meV per Ti below the state without moments."]}}